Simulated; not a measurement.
{"formula": "Li2AmSiO4", "space_group": "I-42m", "property": "refractive index and optical absorption", "method": {"name": "r²SCAN by independent particles, moved to HSE06's gap, without excitons, local fields, phonons or spin–orbit coupling", "program": "dft", "known_error": "In our test on PbTe, whose gap spin–orbit coupling nearly closes, this method falsely made it a solar cell of 28% efficiency."}, "notes": ["Spin–orbit coupling, which is left out, splits a partly filled f shell, and may change the gap and this spectrum markedly.", "The onsets share the error of HSE06's gap. We have no test on such magnets, and in our tests on four magnetic dioxides of actinides HSE06 missed the measured gap by 0.3 eV on average.", "The remaining notes are on the crystal's structure and ground state.", "Nearly all the compounds of Am from which the hull is built are copies of like elements' compounds, so a missing competing phase is likelier than usual.", "A partly filled 5f shell has several states in r²SCAN, and a calculation can end in one that is up to 0.1 eV per atom above the lowest, with another gap and another ranking of the magnetic orders. In our tests against measurement, r²SCAN bound trivalent americium too weakly, by about 0.8 eV for each Am atom, and tetravalent by 0.4. So it can make americium divalent where it really isn't.", "The ground state's moments on americium are the spins alone, without the orbital moments that spin–orbit coupling brings. In trivalent americium, the usual kind, the orbital moment cancels the spin, so americium may really have no moment.", "r²SCAN puts the filled 5f levels of americium too high and the empty ones too low, so the real gap may be much wider than r²SCAN's, as it was by 1.5 to 2 eV in our tests of three dioxides.", "With spin–orbit coupling a gap in r²SCAN is usually too narrow, so it needn't be nearer the real one than the gap without.", "r²SCAN can choose the wrong magnetic order, or give one to a crystal that really has none."], "caution": "Some of these results are doubtful; see the notes after them.", "structure": {"cell": {"a": 5.143, "c": 6.783}, "sites": [["Li", "4d", 0, 0.5, 0.25], ["Am", "2a", 0, 0, 0], ["Si", "2b", 0, 0, 0.5], ["O", "8i", 0.1829, 0.1829, 0.3577]], "relaxed_in": "r²SCAN", "starting_structure": "a guess, made by putting other elements into another crystal's structure, with its cell estimated from like compounds, by learned potentials and a fit to DFT's volumes"}, "values": {"refractive_index_at_long_wavelengths": 1.92, "electronic_permittivity": 3.67, "refractive_index_at_589_nm": 2.01, "refractive_index_at_589_nm_by_polarisation": {"across c": 2.02, "along c": 2.0}, "birefringence_at_long_wavelengths": 0.013, "birefringence_at_589_nm": 0.024, "abbe_number": null, "onset_of_direct_absorption_at_1_per_μm_eV": 2.81, "onset_above_band_gap_eV": 0.67, "onset_of_direct_absorption_at_10_per_μm_eV": 2.98, "direct_absorption_at_589_nm_per_μm": 0, "efficiency_of_an_ideal_solar_cell_0.5_μm_thick_by_direct_absorption_percent": 7.5}, "ground_state": {"method": "r²SCAN", "program": "dft", "energy_above_hull_meV_per_atom": 10, "magnetic_order": "ferromagnetic"}, "notes_on_the_results": {"notes": ["Spin–orbit coupling takes much of r²SCAN's gap, so this spectrum, which lacks it, may be far from the real one.", "Every transition is moved up by 1.22 eV, which makes the least direct gap 2.25 eV, as in HSE06. The band gap in HSE06 is 2.14 eV, and without phonons nothing is absorbed between the two.", "The transition across r²SCAN's least direct gap, at Γ, is weak: its Kane energy 2|p|²/m is 0.03 eV, as a mean over polarisations (0.05 across c and 0.00 along c). That is summed over the 3 transitions within about 0.03 eV of the lowest. No transition at that point up to 3.0 eV higher has a mean Kane energy of 1 eV.", "Direct absorption that is under 1 per μm, but can still matter in a thick piece, begins at the least direct gap of 2.25 eV.", "Some polarisation reaches 1 per μm at 2.69 eV, and at 2.84 eV all of them do, a spread of 0.15 eV. By axis, it is first reached at 2.84 eV across c and 2.69 eV along c.", "Up to 9 eV, the mean ε₂, smoothed by 0.1 eV, has peaks of 2.3 at 3.3 eV, 2.2 at 4.6 eV and 0.75 at 6.5 eV.", "The mean index rises by 0.1248 from 656 to 486 nm, for an Abbe number of 8.1, which doesn't count, since the crystal absorbs at or near those wavelengths.", "Sunlight (AM1.5G) offers 11.7 mA/cm² above the band gap of 2.14 eV, of which a film 500 nm thick on a mirror, with no reflection at its front, absorbs 4.5 by direct transitions. With only the radiative loss of a perfect absorber with that gap, a film's efficiency would be 7.5%. That is as uncertain as the absorption near the edge.", "The shift exceeds the gap that it corrects, so the strength of the absorption near the edge is uncertain. Where that absorption is strong, the index is uncertain too, even at long wavelengths. In a magnet one shift for all transitions is crude, and those within an ion's own shell, which colour many such crystals, are missing. With Am, spin–orbit coupling could lower the edge by anything from almost nothing to about 1.2 eV, and no value from this spectrum is corrected for that. If p, d or f levels of Am form a band edge, spin–orbit coupling mixes them, which can brighten a weak or forbidden transition, though not one that parity forbids, and can shrink the spread between polarisations. r²SCAN misplaces the f levels of Am, so the transitions from or to them are unreliable."]}, "run_times": {"this_property": ["HSE06 single point with band energies (8 atoms, 75 k-points, bands at 5 k-points, spin-polarised): 59 s on 16 vCPUs (Intel Xeon).", "PBEsol+U single point (8 atoms, 3×3×3 k-mesh, spin-polarised): 6 s on 4 vCPUs (Intel Xeon).", "HSE06 single point (8 atoms, 75 k-points, spin-polarised): 24 s on 16 vCPUs (Intel Xeon).", "r²SCAN single point with independent-particle optics, 2 runs (8 atoms, 8×8×8 k-mesh, spin-polarised): 83 s (1 k-point for the optics, 23 empty bands) and 5.5 min (34 empty bands, k·p interpolation between the k-points) on 4 vCPUs (Intel Xeon).", "Together these used 50 vCPU-minutes."]}}